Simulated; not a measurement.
{"formula": "CaNiCuGa2", "space_group": "I-4m2", "property": "Bader charges", "method": {"name": "r²SCAN, with Bader's analysis of the density", "program": "our DFT code", "known_error": "In our tests on over 100 crystals, our DFT code's and VASP's mean charges of an element differed by 0.01 e in the median, and by about 0.3 e at most, in perchlorates, where our DFT code's match a calculation with all the electrons."}, "notes": ["A Bader charge is not an oxidation state: in a salt it's usually smaller, and in an alloy it also counts how the atoms share the space.", "Our own script averages the atoms' charges, and gives any maximum of the density on a bond between two like atoms of a non-metal or metalloid to those atoms.", "Electrons between the atoms, as in an electride, count as an atom's unless the density has a maximum there."], "structure": {"cell": {"a": 4.177, "c": 9.835}, "sites": [["Ca", "2a", 0, 0, 0], ["Ni", "2c", 0, 0.5, 0.25], ["Cu", "2d", 0, 0.5, 0.75], ["Ga", "4e", 0, 0, 0.3671]], "relaxed_in": "r²SCAN", "starting_structure": "a calculated one from the Alexandria database"}, "values": {"mean_charges_e": {"Ca": 1.42, "Ni": -0.51, "Cu": -0.4, "Ga": -0.26}, "mean_basin_volumes_Å3": {"Ca": 13.8, "Ni": 16.9, "Cu": 16.5, "Ga": 19.3}}, "ground_state": {"method": "r²SCAN", "program": "our DFT code", "energy_above_hull_meV_per_atom": 59, "magnetic_order": "none"}, "run_times": {"this_property": ["Our DFT code, r²SCAN single point with Bader charges (5 atoms, 1,125 k-points): 16 s on 4 vCPUs (AMD EPYC)."]}}